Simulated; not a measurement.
{"formula": "LiBiF4", "space_group": "I4_1/a", "property": "orbital make-up of the electronic states", "method": {"name": "r²SCAN, with Löwdin's projections of the states", "program": "our DFT code", "known_error": "In our tests on 61 crystals, our DFT code and VASP agreed within 0.05 eV on a centre and 1 point on a share nine times in ten, but another choice of orbitals often changes a share by 10 to 60% of itself, and typically moves a centre by 0.1 eV, or by 0.3 for an early metal's d and 0.7 for a metal's p."}, "notes": ["Our DFT code projects the states on free atoms' orbitals, made orthogonal by Löwdin's method, and our own script averages over energy, so counts and shares are approximate.", "A shell's centre is the mean energy of the middle 80% of its filled states, over all its element's atoms, and its marks are the means around their 10% and 90% points. Its count includes its share of the bonds, so a formally empty shell has one too.", "What a shell has below the lowest energy that is counted, as in the 2s bands of N, O and F, is left out, so its count can be short.", "Energies are from the valence-band top, and states are counted down to −12 eV, or −17 for Bi 6s. A shell may have gaps between its marks, so its centre is a mean and needn't be a level. Weight in a distant band can pull a mark far out, and the centre too.", "The shares of the highest filled and the lowest empty state are means over any states that are degenerate with them. Those within 0.3 eV can differ, since a flatter band nearby can outweigh that state.", "The rest of the states lies in shells that aren't named, such as most elements' outer s, or in no orbital, as between the atoms. Most metals' empty p shells aren't projected on, so their neighbours' counts and shares take in part of that weight.", "These states are calculated without spin–orbit coupling, which would split Bi 6p.", "The remaining notes are on the crystal's structure and ground state.", "Without spin–orbit coupling, the gap in r²SCAN of a compound of Pb, Bi or Po can be far wider than the real one, as it is in PbTe and Bi₂Te₃.", "With spin–orbit coupling a gap in r²SCAN is usually too narrow, so it needn't be nearer the real one than the gap without."], "caution": "The crystal's structure or ground state is in some doubt; see the notes after the results.", "values": {"filled_shells": {"Bi 6s": {"electrons_per_atom": 1.9, "centre_eV": -7.08, "lower_mark_eV": -9.2, "upper_mark_eV": -0.4}, "Bi 6p": {"electrons_per_atom": 0.9, "centre_eV": -4.16, "lower_mark_eV": -4.6, "upper_mark_eV": -3.3}, "F 2p": {"electrons_per_atom": 5.7, "centre_eV": -2.73, "lower_mark_eV": -4.3, "upper_mark_eV": -1.5}}, "shares_within_0.3_eV_of_the_valence_band_top_percent": {"F 2p": 72, "Bi 6s": 27, "the rest": 1}, "shares_within_0.3_eV_of_the_conduction_band_bottom_percent": {"Bi 6p": 73, "F 2p": 12, "the rest": 15}, "shares_of_the_highest_filled_state_percent": {"F 2p": 70, "Bi 6s": 29, "the rest": 1}, "shares_of_the_lowest_empty_state_percent": {"Bi 6p": 71, "F 2p": 12, "the rest": 17}}, "structure": {"origin_choice": 2, "cell": {"a": 5.264, "c": 11.239}, "sites": [["Li", "4a", 0, 0.25, 0.125], ["Bi", "4b", 0, 0.25, 0.625], ["F", "16f", 0.158, 0.0243, 0.795]], "relaxed_in": "r²SCAN", "starting_structure": "a measured one from the Crystallography Open Database"}, "ground_state": {"method": "r²SCAN", "program": "our DFT code", "energy_above_hull_meV_per_atom": 0, "magnetic_order": "none"}, "notes_on_the_results": {"notes": ["The remaining notes are on the crystal's structure and ground state.", "Learned potentials relaxed some other structures of this formula and put them higher, and DFT didn't calculate them, so one may still be lower."]}, "run_times": {"this_property": ["Our DFT code, r²SCAN single point with density of states (12 atoms, 6×6×6 k-mesh, 12×12×12 k-mesh for the density of states): 14 s on 16 vCPUs (AMD EPYC)."]}}